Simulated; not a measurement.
{"reaction": "[AgI(H₂O)] + I⁻ ⇌ [AgI₂(H₂O)]⁻", "what": "Binding of I⁻, to give Ag(I) with 2 × iodide, at a net charge of −1", "ligand": {"name": "iodide", "as_a_neutral_molecule": "HI", "SMILES_without_its_movable_protons,_and_with_its_donors_numbered": "[I-:1]"}, "about": "An equilibrium in water at 25 °C and infinite dilution, of the sort that decides what wet etches, cleans and polishes dissolve and keep in solution. A complex here has one central atom, and is given in its lowest form found, with whatever number of bound waters that has. Ions and ligands are crossed to fill series, so many of these species would really precipitate, polymerise or react further, or form too slowly to be seen, and none of that is considered.", "series": ["Binding of I⁻, to give M(I) with 2 × iodide, at a net charge of −1", "Binding of L, with a charge of −1, to give Ag(I) with 2 × L, at a net charge of −1", "Binding of I⁻, to give Ag(I) with n × iodide, at a net charge of +1 − n"], "method": {"solvent": "There are two models of the water, both inside a continuum. The fuller one gives each solute 12 explicit outer waters, beyond any that are bound to its centre. The other has no outer waters. The continuum has no hydrogen bonds, and hydrates small or highly charged ions too weakly, so without outer waters a reaction that neutralises charge is often too favourable by many powers of ten.", "structures": "The learned potential OrbMol-v2, with a cheap continuum and corrections from DFT, searched the number of bound waters, the donors, the protons' places, the shape and the conformation. The lowest forms were then relaxed in B3LYP-D4 by PySCF, in C-PCM water with SMD's radii, with def2-SVP on H to F, def2-TZVP on heavier atoms (less the main groups' f functions), and diffuse functions on N, chalcogens and halogens. They were ranked by their free energy in ωB97M-V, the main method, less 8 kJ/mol for each bound water, which is our estimate of its gain from outer waters. The lowest was given outer waters, as were any close second and any likely form with one or two more bound waters, which may last only among outer ones. The lowest of those was then taken, by that method and the potential's vibrations, or by DFT's own where those were in doubt. It's used in every method. The model with no outer waters uses the form from which that cluster was begun, which needn't be its own lowest. Except under its clusters, a species is described below as it is with no outer waters.", "outer_waters": "The learned potential searched about 250 arrangements of the outer waters on that form, and B3LYP-D4 relaxed the whole of the likeliest cluster in which the solute keeps its protons and ligands. Its vibrations are from one-sided differences of DFT's forces, less the potential's estimate of their anharmonic error. A solute X has the chemical potential of X(H₂O)₁₂, less that of (H₂O)₁₂ at a twelfth of the liquid's concentration. One minimum so stands for the liquid's many arrangements. Bound waters may come off as it relaxes, which leaves more than 12 outer ones, and those further ones are subtracted at water's own chemical potential. The solute's conformation isn't searched again among the waters, so it may keep an inner hydrogen bond that they would really open. A free ligand, or an ion with only water's ligands, usually has the mean of two or three independent searches. Any CCSD(T) value with outer waters is ωB97M-V's, plus what CCSD(T) changes in the reaction without them, in which each proton is for this counted as H₃O⁺ less H₂O. There is none if a species has another form among the waters.", "free_energies": "All methods share the terms for nuclear motion: a rigid rotor with B3LYP-D4's unscaled harmonic vibrations, from differences of its forces, with Grimme's free-rotor entropy for modes under about 100 cm⁻¹. Small imaginary wavenumbers, which waters' nearly free turns often give, count as real. The terms include the spin's multiplicity and the symmetry number, which for a complex and its clusters is that of its donors on the nearest ideal polyhedron, halved if it's chiral and its ligand isn't. A linear complex has the whole molecule's, if that is larger. Other forms, conformers and orbital degeneracy aren't counted. Solutes are at 1 mol/L, and water is the pure liquid.", "energies": "Final energies are single points by PySCF, in the def2-TZVPD basis with density fitting, in SMD's continuum of water at 25 °C, with SMD18's radii for Br and I and at least 2 Å for each metal. Elements past Kr have def2's scalar-relativistic core potentials, and there is no other relativity, no spin–orbit coupling and no counterpoise correction. The second continuum is C-PCM, with 1.2 times the van der Waals radii (1.32 Å for H, and at least 2.4 Å for metals) and no surface tensions. The values in a vacuum are on the same structures. There most ions with two or more negative charges don't bind their last electrons, which only the basis holds in. CCSD(T) is a composite estimate of its basis limit in a vacuum, with ωB97M-V's solvation energy added: Hartree–Fock in quadruple zeta, MP2's correlation extrapolated from triple and quadruple zeta (both by PySCF), and Psi4's DLPNO-CCSD(T) less its local MP2 in triple zeta, with its normal cut-offs, but for a tight one on pairs and looser ones on triples. The bases are jun-cc-pV(n+d)Z for H, B to F and Al to Cl, cc-pwCVnZ for the d block, and aug-cc-pwCVnZ less its highest diffuse shell for the heavier p block, with core potentials from Cu on. The d block's outer cores and the heavier p block's d shells are correlated, and other cores are frozen. On 14 small reactions of ours, the local approximation was 0.014 eV (0.6% of their mean size) from canonical CCSD(T) on average, and at most 0.04 eV (3%), and bound every complex a little too weakly.", "water": "With outer waters, a water molecule's chemical potential is the step from (H₂O)₁₂ to (H₂O)₁₃, by the means of about 16 searches of each. Without them, it's that of one molecule in the continuum, at 55.34 mol/L.", "properties": "Charges, spins and Wiberg's bond orders are of ωB97M-V's orbitals in SMD, in intrinsic atomic orbitals that are built on the free atoms' Hartree–Fock orbitals. The frontier levels are that calculation's too, where the lowest empty one is often a diffuse state, and the dipole is about the centre of mass.", "tests": "Of 464 species that were searched again with twice the starts, 13 came out over 14 kJ/mol lower with outer waters, which is 2.5 powers of ten in a constant, and 13 as much higher. The largest fall was 25 kJ/mol. Of 925 searches of outer waters on ions that had several, 1 ended over 25 kJ/mol above their middle one, or the lower of two. Such a stray is left out, but wouldn't be noticed in a complex with a ligand, which nearly always has only one. In 189 reactions with no outer waters, ωB97M-V/def2-QZVPPD was 2.9 kJ/mol from the main method on average (4.2% of their free energies' mean size). In 189 reactions with no outer waters, ωB97M-V by Psi4 was 0.9 kJ/mol from the main method on average (1.3% of their free energies' mean size).", "runs": "The runs below include those on rival forms, whose warnings needn't apply to the forms that are used."}, "results": [{"model": "with 12 outer waters", "equation": "[AgI(H₂O)] + I⁻ ⇌ [AgI₂(H₂O)]⁻", "known_error": "Against 553 binding constants that were measured, or follow from measured constants, ωB97M-V's values with 12 outer waters were 2.5 powers of ten off on average (50% of their mean size), with a mean error of +1.8. The other methods' average misses were: PBE0-D3(BJ) 3.3, r²SCAN-D4 2.9, CCSD(T) 2.5 (on 131). Between like-charged cases that differ only in the ion or the ligand, the 2741 changes were off by 67% of their measured mean size, and 92% of the 1754 of a power of ten or more had the right sign. Within one oxidation state, the 2708 changes were off by 67% of their measured mean size, and 92% of the 1736 of a power of ten or more had the right sign. The check of ωB97M-V, whose marks were 2 powers of ten, 50% and 85%, was missed. For the 270 with a ligand that we class, like this one, as binding by one donor, the mean error was +0.3, with a standard deviation of 1.9. For the 16 with this case's charges, the mean error was −0.1, with a standard deviation of 2.0. For the 23 with this ion, the mean error was +0.3, with a standard deviation of 2.7. For the 4 with this ligand, the mean error was −0.8.", "scatter": "Independent searches of one solute's outer waters scatter by about 6 kJ/mol, which here is a standard deviation of about 1.5 in the value.", "log₁₀ K of binding": {"ωB97M-V": 6.0, "PBE0-D3(BJ)": 5.5, "r²SCAN-D4": 5.3}, "agreement": "The 3 methods agree in sign, and span 0.7, or 12% of ωB97M-V's value. They share the structures and the model of the water, whose errors aren't in that spread."}, {"model": "with no outer waters", "equation": "[AgI(H₂O)] + I⁻ ⇌ [AgI₂]⁻ + H₂O", "known_error": "Against 553 binding constants that were measured, or follow from measured constants, ωB97M-V's values with no outer waters were 9.3 powers of ten off on average (185% of their mean size), with a mean error of +9.3. The other methods' average misses were: PBE0-D3(BJ) 10.0, r²SCAN-D4 10.1, LC-ωPBE-D3(BJ) 10.4, CCSD(T) 9.1 (on 188). Between like-charged cases that differ only in the ion or the ligand, the 2741 changes were off by 121% of their measured mean size, and 93% of the 1754 of a power of ten or more had the right sign. Within one oxidation state, the 2708 changes were off by 120% of their measured mean size, and 93% of the 1736 of a power of ten or more had the right sign. The check of ωB97M-V, whose marks were 2 powers of ten, 50% and 85%, was missed. For the 270 with a ligand that we class, like this one, as binding by one donor, the mean error was +6.9, with a standard deviation of 5.1. For the 16 with this case's charges, the mean error was +8.7, with a standard deviation of 4.2. For the 23 with this ion, the mean error was +4.9, with a standard deviation of 3.1. For the 4 with this ligand, the mean error was +4.8.", "log₁₀ K of binding": {"ωB97M-V": 9.7, "PBE0-D3(BJ)": 10.9, "r²SCAN-D4": 10.5, "LC-ωPBE-D3(BJ)": 10.3, "CCSD(T)": 10.8}, "agreement": "The 5 methods agree in sign, and span 1.2, or 12% of ωB97M-V's value. They share the structures and the model of the water, whose errors aren't in that spread.", "in_another_continuum": {"ωB97M-V in C-PCM": 8.8}}], "free_energy's_parts_kJ_per_mol": {"ωB97M-V energy in a vacuum": -170.6, "ωB97M-V SMD solvation": 112.6, "B3LYP-D4 nuclear motion, with spin and symmetry": 2.7, "total with no outer waters": -55.3, "ωB97M-V change to the model with outer waters": 21.2, "total with 12 outer waters": -34.1}, "species": [{"species": "[AgI(H₂O)]", "spin": "singlet", "coordination_number": 2, "shape": "linear", "opposite_each_other": ["H₂O and I"], "bonds_to_the_centre": [{"donor": "I", "B3LYP-D4_lengths_Å": [2.643], "ωB97M-V_bond_orders": [0.47]}, {"donor": "H₂O", "B3LYP-D4_lengths_Å": [2.226], "ωB97M-V_bond_orders": [0.15]}], "ωB97M-V_charges_e": {"Ag": 0.61, "I": -0.71, "H₂O": 0.09}, "most_positive_proton": {"on": "O", "ωB97M-V_charge_e": 0.437, "B3LYP-D4_bond_length_Å": 0.972}, "ωB97M-V_levels_eV": {"highest filled": -8.81, "lowest empty": 0.352}, "ωB97M-V_dipole_D": 11.73, "ωB97M-V_SMD_solvation_energy_kJ_per_mol": -83.8, "CCSD_T1_diagnostic": 0.0116, "B3LYP-D4_zero_point_energy_kJ_per_mol": 64.4, "symmetry_number": 1, "searched": {"relaxations by the learned potential": 264, "constitutions ranked by DFT": 7, "forms that DFT began to relax": 6}, "other_forms": [{"form": "[AgI(H₂O)₂]", "spin": "singlet", "shape": "T-shaped", "donors": {"I": 1, "H₂O": 2}, "free_energy_above_it_with_no_outer_waters_kJ_per_mol": {"ωB97M-V": 1.5, "PBE0-D3(BJ)": 4.2, "r²SCAN-D4": 0.2, "LC-ωPBE-D3(BJ)": 4.3}}], "forms_compared_with_outer_waters": {"about": "Each is from its own search, and as DFT left it. Their free energies are by ωB97M-V and the learned potential's vibrations, and are unsure by about 10 kJ/mol. ", "forms": [{"form": "[AgI(H₂O)]", "spin": "singlet", "shape": "linear", "donors": {"I": 1, "H₂O": 1}, "free_energy_kJ_per_mol": 0}, {"form": "[AgI(H₂O)₂]", "spin": "singlet", "shape": "trigonal planar", "donors": {"I": 1, "H₂O": 2}, "free_energy_kJ_per_mol": 12}]}, "its_clusters_with_outer_waters": [{"hydrogen_bonds_given_to_the_outer_waters": 2, "hydrogen_bonds_taken_from_them": 2, "ωB97M-V_charge_on_them_e": 0.1, "B3LYP-D4_bonds_to_the_centre_Å": {"I": [2.662], "H₂O": [2.201]}, "ωB97M-V_chemical_potential_less_that_with_no_outer_waters_kJ_per_mol": 7.2}]}, {"species": "I⁻", "spin": "singlet", "ωB97M-V_most_negative_donor's_charge_e": -1.0, "ωB97M-V_levels_eV": {"highest filled": -8.031, "lowest empty": 1.075}, "ωB97M-V_dipole_D": 0.0, "ωB97M-V_SMD_solvation_energy_kJ_per_mol": -234.9, "CCSD_T1_diagnostic": 0.0065, "B3LYP-D4_zero_point_energy_kJ_per_mol": 0.0, "symmetry_number": 1, "its_clusters_with_outer_waters": [{"hydrogen_bonds_given_to_the_outer_waters": 0, "hydrogen_bonds_taken_from_them": 4, "ωB97M-V_charge_on_them_e": -0.2, "ωB97M-V_chemical_potential_less_that_with_no_outer_waters_kJ_per_mol": -5.4}, {"hydrogen_bonds_given_to_the_outer_waters": 0, "hydrogen_bonds_taken_from_them": 5, "ωB97M-V_charge_on_them_e": -0.24, "ωB97M-V_chemical_potential_less_that_with_no_outer_waters_kJ_per_mol": -13.8}, {"hydrogen_bonds_given_to_the_outer_waters": 0, "hydrogen_bonds_taken_from_them": 4, "ωB97M-V_charge_on_them_e": -0.22, "ωB97M-V_chemical_potential_less_that_with_no_outer_waters_kJ_per_mol": -7.8}]}, {"species": "[AgI₂]⁻", "spin": "singlet", "coordination_number": 2, "shape": "linear", "bonds_to_the_centre": [{"donor": "I", "B3LYP-D4_lengths_Å": [2.679, 2.679], "ωB97M-V_bond_orders": [0.39, 0.39]}], "ωB97M-V_charges_e": {"Ag": 0.48, "I, on average": -0.74}, "ωB97M-V_levels_eV": {"highest filled": -8.517, "lowest empty": 0.721}, "ωB97M-V_dipole_D": 0.01, "ωB97M-V_SMD_solvation_energy_kJ_per_mol": -175.2, "CCSD_T1_diagnostic": 0.0101, "B3LYP-D4_zero_point_energy_kJ_per_mol": 2.4, "B3LYP-D4_symmetric_stretch_of_the_bonds_to_the_centre_cm⁻¹": 113, "symmetry_number": 2, "searched": {"relaxations by the learned potential": 264, "constitutions ranked by DFT": 7, "forms that DFT began to relax": 5}, "B3LYP-D4_harmonic_wavenumbers_cm⁻¹": "44 44 113 202", "B3LYP-D4_atoms_Å": "Ag 0.000 0.000 0.000; I -0.827 2.242 1.210; I 0.826 -2.246 -1.204", "forms_compared_with_outer_waters": {"about": "Each is from its own search, and as DFT left it. Their free energies are by ωB97M-V and the learned potential's vibrations, and are unsure by about 10 kJ/mol. ", "forms": [{"form": "[AgI₂(H₂O)]⁻", "spin": "singlet", "shape": "trigonal planar", "donors": {"I": 2, "H₂O": 1}, "free_energy_kJ_per_mol": 0}, {"form": "[AgI₂]⁻", "spin": "singlet", "shape": "linear", "donors": {"I": 2}, "free_energy_kJ_per_mol": 9}]}, "its_clusters_with_outer_waters": [{"its_form_in_this_cluster": {"form": "[AgI₂(H₂O)]⁻", "spin": "singlet", "shape": "trigonal planar", "donors": {"I": 2, "H₂O": 1}}, "hydrogen_bonds_given_to_the_outer_waters": 2, "hydrogen_bonds_taken_from_them": 6, "ωB97M-V_charge_on_them_e": -0.14, "B3LYP-D4_bonds_to_the_centre_Å": {"I": [2.753, 2.768], "H₂O": [2.519]}, "ωB97M-V_chemical_potential_less_that_with_no_outer_waters_kJ_per_mol": 10.4}], "the_first_cluster's_B3LYP-D4_atoms_Å": "Ag 0.000 0.000 0.000; I -1.192 -1.468 2.021; I 0.717 2.479 -0.959; O 1.018 -1.711 -1.543; H 0.861 -2.554 -1.053; H 1.996 -1.568 -1.507; O -2.884 -1.988 -1.263; H -2.192 -1.769 -1.940; H -2.421 -1.944 -0.407; O 2.462 -1.184 2.494; H 2.712 -1.120 3.429; H 1.486 -1.213 2.493; O -3.749 0.726 -1.578; H -3.545 -0.217 -1.408; H -3.073 0.995 -2.232; O -0.929 -5.924 -1.045; H -0.448 -6.427 -1.720; H -1.665 -5.468 -1.535; O -1.069 -1.389 -3.217; H -0.220 -1.454 -2.714; H -1.215 -0.432 -3.391; O 3.723 -1.468 -1.135; H 3.733 -0.664 -0.566; H 3.654 -2.205 -0.484; O -2.932 -4.596 -2.314; H -3.001 -3.736 -1.841; H -2.556 -4.339 -3.189; O 3.543 0.657 0.676; H 2.822 1.211 0.328; H 3.120 0.097 1.366; O 3.198 -3.372 0.852; H 2.990 -2.675 1.510; H 2.316 -3.686 0.556; O -1.809 -3.585 -4.662; H -1.483 -2.760 -4.225; H -1.009 -4.044 -4.960; O -1.630 1.317 -3.416; H -0.944 1.775 -2.888; H -1.696 1.817 -4.245; O 0.570 -3.922 0.009; H 0.041 -4.671 -0.373; H -0.005 -3.506 0.677"}], "run_times": ["a search by a learned potential (OrbMol-v2, with a cheap continuum), with single points by B3LYP-D4 in C-PCM water in PySCF, 3 runs (3 to 8 atoms): 18 to 58 s each on 8 vCPUs (AMD EPYC).", "relaxation of the likeliest forms by B3LYP-D4 in C-PCM water, in PySCF, 4 runs (3 to 11 atoms): 17 to 103 s each on 4 vCPUs (AMD EPYC, Intel Xeon).", "a search by a learned potential (OrbMol-v2, with a cheap continuum), with single points and forces by B3LYP-D4 in C-PCM water in PySCF, 2 runs (9 to 11 atoms): 79 to 97 s each on 8 vCPUs (AMD EPYC).", "vibrations by B3LYP-D4 in C-PCM water, in PySCF, 4 runs (3 to 8 atoms): 5 to 105 s each on 4 vCPUs (AMD EPYC).", "def2-TZVPD single points in PySCF, in four functionals in SMD water, and in ωB97M-V also in C-PCM and a vacuum, 5 runs (1 to 8 atoms): 9 to 94 s each on 4 vCPUs (AMD EPYC, Intel Xeon).", "a search for forms with more bound waters by a learned potential (OrbMol-v2, with a cheap continuum), with single points by B3LYP-D4 in C-PCM water in PySCF, 2 runs (9 to 11 atoms): 30 to 49 s each on 8 vCPUs (AMD EPYC, Intel Xeon).", "a search of outer waters by a learned potential (OrbMol-v2, with a cheap continuum), 8 runs (37 to 47 atoms): 407 to 890 s each on 32 vCPUs (AMD EPYC, Intel Xeon).", "relaxation with outer waters by B3LYP-D4 in C-PCM water, in PySCF, 8 runs (37 to 47 atoms): 264 to 774 s each on 16 vCPUs (AMD EPYC, Intel Xeon).", "def2-TZVPD single points in PySCF, in three functionals in SMD water, 5 runs (39 to 47 atoms): 439 to 913 s each on 16 vCPUs (AMD EPYC, Intel Xeon).", "vibrations with outer waters by B3LYP-D4 in C-PCM water, in PySCF, 5 runs (37 to 42 atoms): 628 to 1,890 s each on 32 vCPUs (AMD EPYC, Intel Xeon).", "single point by B3LYP-D4 in C-PCM water, in PySCF (1 atoms): 11 s on 4 vCPUs (Intel Xeon).", "def2-TZVPD single points in PySCF, in three functionals in SMD water, 3 runs (37 atoms): 615 to 781 s each on 8 vCPUs (AMD EPYC).", "relaxation of the likeliest forms by B3LYP-D4 in C-PCM water, in PySCF (9 atoms): 101 s on 8 vCPUs (Intel Xeon)."]}